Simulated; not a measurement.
{"formula": "Y8PSe4S3", "space_group": "R-3m", "property": "orbital make-up of the electronic states", "method": {"name": "r²SCAN, with Löwdin's projections of the states", "program": "our DFT code", "known_error": "In our tests on 61 crystals, our DFT code and VASP agreed within 0.05 eV on a centre and 1 point on a share nine times in ten, but another choice of orbitals often changes a share by 10 to 60% of itself, and typically moves a centre by 0.1 eV, or by 0.3 for an early metal's d and 0.7 for a metal's p."}, "notes": ["Our DFT code projects the states on free atoms' orbitals, made orthogonal by Löwdin's method, and our own script averages over energy, so counts and shares are approximate.", "A shell's centre is the mean energy of the middle 80% of its filled states, over all its element's atoms, and its marks are the means around their 10% and 90% points. Its count includes its share of the bonds, so a formally empty shell has one too.", "Energies are from the Fermi level, and states are counted down to −17 eV. A shell may have gaps between its marks, so its centre is a mean and needn't be a level. Weight in a distant band can pull a mark far out, and the centre too.", "Densities of states are of both spins, and are converged to about 5%, except beside narrow peaks and in dips. Those at the Fermi level are averaged over about 0.1 eV, so beside a steep edge they take in its tail.", "The rest of the states lies in shells that aren't named, such as most elements' outer s, or in no orbital, as between the atoms. Most metals' empty p shells aren't projected on, so their neighbours' counts and shares take in part of that weight.", "The d shell of Y is wide enough to take in part of the neighbours' states, so its weight in the filled states and at the Fermi level can be too high.", "These states are calculated without spin–orbit coupling, which would split Se 4p."], "structure": {"cell": {"a": 7.966, "c": 19.915}, "sites": [["Y", "6c", 0, 0, 0.2586], ["Y", "18h", 0.165, 0.835, 0.0747], ["P", "3a", 0, 0, 0], ["Se", "3b", 0, 0, 0.5], ["Se", "9d", 0.5, 0, 0.5], ["S", "9e", 0.5, 0, 0]], "relaxed_in": "r²SCAN", "starting_structure": "a calculated one from the Alexandria database"}, "values": {"filled_shells": {"Y 4d": {"electrons_per_atom": 2.2, "centre_eV": null, "lower_mark_eV": null, "upper_mark_eV": -0.4}, "P 3p": {"electrons_per_atom": 3.9, "centre_eV": -3.72, "lower_mark_eV": -5.0, "upper_mark_eV": -3.2}, "Se 4p": {"electrons_per_atom": 4.7, "centre_eV": -4.85, "lower_mark_eV": -6.1, "upper_mark_eV": -3.8}, "S 3p": {"electrons_per_atom": 4.6, "centre_eV": -5.68, "lower_mark_eV": -6.5, "upper_mark_eV": -4.6}}, "states_at_the_fermi_level_per_eV_per_atom": 0.37, "mean_states_per_eV_per_atom_in_ranges_from_the_fermi_level": {"−1.5 to 0 eV": 0.27, "−0.3 to 0 eV": 0.35, "0 to 0.3 eV": 0.35, "0 to 1.5 eV": 0.54}, "shares_at_the_fermi_level_percent": {"Y 4d": 84, "Se 4p": 5, "S 3p": 2, "P 3p": 1, "the rest": 7}, "states_at_the_fermi_level_per_eV_per_atom_of_its_element": {"Y 4d": 0.62, "P 3p": 0.054, "Se 4p": 0.077, "S 3p": 0.046}}, "ground_state": {"method": "r²SCAN", "program": "our DFT code", "energy_above_hull_meV_per_atom": 1, "magnetic_order": "none"}, "notes_on_the_results": {"notes": ["Part of Y 4d lies far down, among the s bands, which pull its lower mark down to −10.8 eV, and can pull its centre too, which comes out at −3.86 eV, so neither is given as a value.", "Within 1.5 eV of the Fermi level the density of states, per eV and atom and averaged over about 0.1 eV, is highest (0.84) at the upper end of that range. Within 1.5 eV of the Fermi level it is lowest (0.12) at the lower end of that range."]}, "run_times": {"this_property": ["Our DFT code, r²SCAN single point with density of states (16 atoms, 6×6×6 k-mesh, 10×10×10 k-mesh for the density of states): 36 s on 16 vCPUs (AMD EPYC)."]}}